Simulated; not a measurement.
{"step": "HCl* → Cl* + H*", "face": "Mo₃Si(110)", "about": "Part of a network of reactions for the thermal atomic layer deposition of Mo3Si on itself. The slab was cut from the crystal at rev-vdW-DF2's lattice (a = 4.891 Å), and is 6.7 Å thick, with its lowest 44% of atoms held and Si outermost. In rev-vdW-DF2 it had the lowest surface energy of 15 endings of 5 low-index faces that aren't polar, each in its smallest cell, at chemical potentials midway between those of the film's equilibria with its two neighbouring solids. In rev-vdW-DF2's tests of this slab with Cl, CO and an adatom, a finer k-mesh than the energies' moved an energy of adsorption by up to 0.008 eV (0.5%), a wider cell (where the site was the same) by 0.005 eV (0.3%), and more held layers by 0.05 eV (3.1%), where the percentages are of those energies' mean size.", "method": "Plane-wave PAW DFT in our DFT code. rev-vdW-DF2 made the structures and vibrations, from starts that learned potentials proposed, and r²SCAN+rVV10, optB88-vdW and RPBE are single points on those structures. optB88-vdW is close kin to rev-vdW-DF2, so their agreement shows little, and RPBE has no dispersion, so it binds large fragments too weakly. A star marks what is adsorbed. Each fragment is alone in its cell on a clean face, where a film that grows is crowded and rough. Energies are electronic, with no zero-point energy unless they say so. The slab is Mo48Si24, with its lowest 32 atoms held, in a cell of 1.35 nm² by 22.5 Å, with a dipole correction. Its k-mesh is 2×2 shifted for structures and 3×3 shifted for energies, which are extrapolated from a Gaussian smearing of 0.2 eV. Each energy had a search for lower electronic states. rev-vdW-DF2's also tested for a magnet, and the other methods have spin only where it found one. Wavenumbers are with the slab held still, so by the reduced mass the stretch of a bond to one of its atoms is too low, by up to about half where that atom is much the lighter. Reactants and products are each at their lowest found, and apart, from runs that aren't among those timed here. Free molecules and solids were relaxed in rev-vdW-DF2 too, in cells and meshes of their own, and each method has one cutoff for them and the slab. Atoms count as bonded within 1.22 times the sum of their covalent radii plus 0.1 Å, and hollows of different stacking aren't told apart.", "search": "The learned potential PET-MAD began 18 scans and 40 guesses with the bonds half made, and refined the lowest, which it also tried at 24 other places. Another learned potential climbed from 32 copies of the lowest tops. DFT tried 3 of the lowest paths, and a lower one may exist. Moves between sites and conformers are taken to be faster than the step. One calculator jumped between all these structures, which is the likely cause of any warning on its trajectory's energy.", "known_errors": ["Against 15 barriers of small molecules on Ru, Rh, Ir and NiAl, derived from measurements (three are those of functionals that match molecular beams, one of them RPBE), the mean absolute error was 0.41 eV (46% of the mean size) in rev-vdW-DF2, 0.50 (55%) in r²SCAN+rVV10, 0.35 (39%) in optB88-vdW and 0.16 (18%) in RPBE. On average rev-vdW-DF2 put the 7 from the gas 0.56 eV (77%) too low, the 5 splittings on the surface 0.29 eV (31%) too low and the 3 recombinations 0.28 eV (22%) too high. In rev-vdW-DF2, 29 differences between them of over 0.2 eV (0.87 on average) were 58% off, and 86% had the right sign. So rev-vdW-DF2 missed our pass mark (0.2 eV and 25%, with differences under 50% off and 85% right in sign). RPBE met it. Trends between faces are barely tested. No measured case had a halogen, a precursor or a large ligand, or was on Mo or a silicide.", "A random 162 steps were searched again on PET-MAD alone, about three times as hard and from another seed. In rev-vdW-DF2 its top was over 0.1 eV lower (about 14% of a typical barrier) in 24, and that much higher in 11. Only 10 of the lower ones were converged saddles that lead to the products, and those were at most 0.5 eV lower.", "As a test of the program alone, VASP made r²SCAN+rVV10 single points on the same structures for 1099 steps of smaller fragments without spin. Its barriers differed from our DFT code's by a mean 0.004 eV (0.6% of their mean size), and by at most 0.03."], "outcome": "The top is a saddle that was converged on DFT's forces, with a negative curvature along its mode. DFT relaxations from its two sides gave the structures before and after it. Those could stop at 0.05 eV/Å, so either may be a shelf and no true minimum. The saddle's mode hardly changes the reacting Cl–H distance, so it's mainly another motion, such as a turn, a slide or an approach to the slab.", "top_above_the_reactants_eV": {"rev-vdW-DF2": 0.06, "r²SCAN+rVV10": 0.06, "optB88-vdW": 0.05, "RPBE": 0.01, "range": "0.05 eV, of values near zero (0.01 eV without RPBE)"}, "top_above_the_free_molecule_eV": {"rev-vdW-DF2": -0.23, "r²SCAN+rVV10": -0.26, "optB88-vdW": -0.25, "RPBE": 0.13, "range": "0.39 eV, 179% of their mean size (0.03 eV without RPBE)", "signs": "differ, but only by RPBE's"}, "reaction_energy_eV": {"rev-vdW-DF2": -0.87, "r²SCAN+rVV10": -0.9, "optB88-vdW": -0.83, "RPBE": -0.72, "range": "0.18 eV, 22% of their mean size (0.07 eV without RPBE)", "signs": "agree"}, "rates": {"about": "By transition-state theory, at kT/h over the highest in free energy of the top and the two sides, with no tunnelling, diffusion or count of equivalent paths. Where two fragments meet, a constant is per site, and is to be multiplied by both coverages. The adsorbate's atoms vibrate harmonically on a rigid slab, with imaginary modes and those under 50 cm⁻¹ raised to that, which understates the entropy of what is loosely bound.", "°C": [200, 300, 400], "forward": {"rev-vdW-DF2_zero_point_change_to_the_top_eV": -0.04, "rev-vdW-DF2_prefactor_over_the_top_at_300_°C_per_s": "9.2e+12", "log10_rate_constant_per_s": {"rev-vdW-DF2": [12.7, 12.8, 12.8], "r²SCAN+rVV10": [12.7, 12.8, 12.8], "optB88-vdW": [12.8, 12.8, 12.9], "RPBE": [13.0, 13.1, 13.1], "range": [0.3, 0.3, 0.3], "range_without_RPBE": [0.1, 0.0, 0.1]}}, "backward": {"rev-vdW-DF2_zero_point_change_to_the_top_eV": -0.05, "rev-vdW-DF2_prefactor_over_the_top_at_300_°C_per_s": "1.4e+14", "log10_rate_constant_per_s": {"rev-vdW-DF2": [4.7, 6.5, 7.7], "r²SCAN+rVV10": [4.3, 6.1, 7.4], "optB88-vdW": [5.1, 6.8, 8.0], "RPBE": [6.5, 8.0, 9.1], "range": [2.2, 1.9, 1.7], "range_without_RPBE": [0.8, 0.7, 0.6]}}, "from_the_gas": {"about": "Of an ideal gas that is trapped at every collision, and then either leaves or takes this step, on 15 sites a nm².", "collisions_per_site_and_s_at_10_Pa": [13000.0, 12000.0, 11000.0], "log10_chance_per_collision": {"rev-vdW-DF2": [0.0, -0.1, -0.1], "r²SCAN+rVV10": [0.0, 0.0, -0.1], "optB88-vdW": [0.0, 0.0, -0.1], "RPBE": [-3.0, -2.5, -2.2], "range": [3.0, 2.5, 2.1], "range_without_RPBE": [0.0, 0.1, 0.0]}}}, "in_rev-vdW-DF2": {"apart": {"HCl*": "no bond to the slab", "Cl*": "Cl to 1 Mo and 1 Si", "H*": "H to 3 Mo"}, "along_the_path": {"before": {"eV_against_the_top_on_the_structures_mesh": -0.06, "parting_Cl1–H2_Å": 1.32, "bonded": "no bond to the slab"}, "top": {"eV_against_the_top_on_the_structures_mesh": 0.0, "parting_Cl1–H2_Å": 1.33, "bonded": "no bond to the slab"}, "after": {"eV_against_the_top_on_the_structures_mesh": -0.64, "parting_Cl1–H2_Å": 2.65, "bonded": "Cl to 1 Mo and 1 Si; H to 1 Mo and 1 Si"}}, "at_the_top": {"bonds_to_the_slab_Å": "none, and the nearest contact is 2.38 Å", "own_bonds_Å": {"Cl1–H2": 1.33}, "bader_charge_e": -0.07, "bader_charges_e": {"Cl1": -0.33, "H2": 0.26}, "work_function_eV": {"clean": 4.7, "with_it": 4.74}, "largest_move_of_a_slab_atom_Å": 0.06, "wavenumbers_cm-1": "134i 38 62 82 199 2314", "structure_Å": "Cl1 0.00 0.00 2.49; H2 -0.51 0.95 1.71"}}, "notes": ["In RPBE the reactant lies above the free molecule at this structure, so that method's rates here mean little.", "No barrier was sought between the gas and its adsorbed state."], "run_times": ["a search for a fragment's poses with the learned potential PET-MAD (74 atoms): 133 s on 16 vCPUs (AMD EPYC).", "a search for a step's saddles with the learned potential PET-MAD (74 atoms): 1,047 s on 16 vCPUs (AMD EPYC).", "rev-vdW-DF2 search for a saddle and its ends in our DFT code, with the learned potential PET-MAD choosing the steps, 2 runs (74 atoms): 581 to 585 s each on 16 vCPUs (AMD EPYC).", "rev-vdW-DF2 relaxation of a slab in our DFT code (72 atoms): 31 s on 16 vCPUs (AMD EPYC).", "rev-vdW-DF2 single point on a slab in our DFT code, with a search for lower electronic states, 3 runs (72 to 74 atoms): 19 to 374 s each on 16 vCPUs (AMD EPYC).", "r²SCAN+rVV10 single point on a slab in our DFT code, with a search for lower electronic states, 2 runs (72 to 74 atoms): 95 to 209 s each on 16 vCPUs (AMD EPYC).", "optB88-vdW single point on a slab in our DFT code, with a search for lower electronic states, 2 runs (72 to 74 atoms): 30 to 77 s each on 16 vCPUs (AMD EPYC).", "RPBE single point on a slab in our DFT code, with a search for lower electronic states, 2 runs (72 to 74 atoms): 39 to 46 s each on 16 vCPUs (AMD EPYC).", "searches for saddles and their ends with a learned potential, and not DFT (74 atoms): 18 s on one shared H100.", "rev-vdW-DF2 force constants of an adsorbate by finite differences in our DFT code (74 atoms): 199 s on 16 vCPUs (AMD EPYC)."]}